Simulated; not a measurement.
{"formula": "C24H32CuN8O4S2", "space_group": "P-1", "property": "effective masses", "method": {"name": "r²SCAN+rVV10 without spin–orbit coupling or phonons, as the bare bands' conductivity masses, averaged over each edge's carriers at 300 K", "program": "The DFT code and BoltzTraP2 26.3.1", "known_error": "We have no test on magnets or on bands as narrow as its electrons' and holes', whose masses depend strongly on the functional, and whose real carriers often hop as small polarons."}, "notes": ["A carrier's mass is the harmonic mean over directions.", "The distance to the next band is the least at one k-point, among the states within 0.1 eV of the edge.", "A density-of-states mass is that of one band with both spins which would hold as many carriers.", "The moments are held in their order, which a real crystal may have lost at 300 K. Another order, even of nearly the same energy, can halve or double a heavy mass.", "Values are capped at 50 mₑ. A heavier mass is only rough, and the interpolation's noise can make it far too light.", "Coordinates of k are in the reciprocal axes of the conventional cell.", "The remaining notes are on the crystal's structure and ground state.", "Without a U, the gap in r²SCAN+rVV10 of a compound with moments on an open d shell can be several times too narrow.", "r²SCAN+rVV10 can choose the wrong magnetic order, or give one to a crystal that really has none."], "caution": "Some of these results are doubtful; see the notes after them.", "values": {"electron_mass_mₑ": "over 50", "electron_masses_by_direction_mₑ": {"along a": 35, "along c": "over 50", "normal to the ac plane": "over 50"}, "electron_density_of_states_mass_mₑ": 9.6, "effective_density_of_conduction_states_at_300_K_per_cm3": 7.5e+20, "conduction_bottom_at": "zone-boundary point k = (0, 0.5, 0)", "distance_to_the_next_conduction_band_of_its_spin_eV": 1.33, "distance_to_the_conduction_bottom_of_the_other_spin_eV": 1.34, "hole_mass_mₑ": 11, "hole_masses_by_direction_mₑ": {"along c": 4.3, "at 14° from the normal to the ac plane": 40, "at 14° from a": "over 50"}, "hole_density_of_states_mass_mₑ": 6.9, "effective_density_of_valence_states_at_300_K_per_cm3": 4.5e+20, "valence_top_at": "zone-boundary point k = (0, 0, 0.5)", "distance_to_the_next_valence_band_of_its_spin_eV": 0.02, "distance_to_the_valence_top_of_the_other_spin_eV": 0.04}, "structure": {"cell": {"a": 7.328, "b": 9.121, "c": 10.389, "alpha": 79.72, "beta": 89.8, "gamma": 75.11}, "sites": [["N", "2i", 0.1257, 0.817, 0.5374], ["N", "2i", 0.159, 0.9548, 0.8458], ["N", "2i", 0.1898, 0.8444, 0.1161], ["N", "2i", 0.2346, 0.4218, 0.0152], ["H", "2i", 0.0455, 0.7112, 0.3433], ["H", "2i", 0.0635, 0.0838, 0.2526], ["H", "2i", 0.182, 0.3356, 0.2075], ["H", "2i", 0.1193, 0.4992, 0.6213], ["H", "2i", 0.1284, 0.6494, 0.9156], ["H", "2i", 0.2026, 0.2179, 0.6463], ["H", "2i", 0.2109, 0.4423, 0.4762], ["H", "2i", 0.2233, 0.7823, 0.4712], ["H", "2i", 0.2383, 0.2997, 0.8683], ["H", "2i", 0.1031, 0.5409, 0.1589], ["H", "2i", 0.3724, 0.5966, 0.958], ["H", "2i", 0.3459, 0.451, 0.1917], ["H", "2i", 0.2893, 0.5242, 0.8278], ["H", "2i", 0.3913, 0.9877, 0.9349], ["H", "2i", 0.3975, 0.0788, 0.2483], ["H", "2i", 0.4727, 0.8412, 0.5636], ["Cu", "1a", 0, 0, 0], ["C", "2i", 0.0491, 0.2062, 0.4791], ["C", "2i", 0.0719, 0.2851, 0.5914], ["C", "2i", 0.0839, 0.9148, 0.7444], ["C", "2i", 0.0889, 0.4487, 0.5384], ["C", "2i", 0.1939, 0.8687, 0.6412], ["C", "2i", 0.2178, 0.2947, 0.9741], ["C", "2i", 0.2148, 0.4375, 0.1515], ["C", "2i", 0.2572, 0.5554, 0.9235], ["C", "2i", 0.3023, 0.7795, 0.2012], ["C", "2i", 0.3409, 0.9556, 0.8491], ["C", "2i", 0.3834, 0.873, 0.643], ["C", "2i", 0.4565, 0.9178, 0.7476], ["O", "2i", 0.1782, 0.171, 0.4059], ["O", "2i", 0.1847, 0.1812, 0.0446], ["S", "2i", 0.4539, 0.6851, 0.32]], "relaxed_in": "r²SCAN+rVV10", "starting_structure": "a measured one from the Crystallography Open Database"}, "ground_state": {"method": "r²SCAN+rVV10", "program": "dft", "energy_above_hull_meV_per_atom": 180, "magnetic_order": "ferromagnetic", "kind_of_order_is_decided_in_this_method": false}, "notes_on_the_results": {"notes": ["Electrons, whose edge lies at the zone-boundary point k = (0, 0.5, 0): 34.7 mₑ along a, 110 along c and 7700 normal to the ac plane, with a harmonic mean of 79. Their density-of-states mass, that of one band with both spins which would hold as many carriers as all their valleys do, is 9.61 mₑ. At the edge's own wavevector, the next band of its spin lies 1.50 eV higher. Among the states within 0.1 eV of the edge, that vertical distance falls to about 1.33 eV. The other spin's edge lies about 1.34 eV higher.", "Holes, whose edge lies at the zone-boundary point k = (0, 0, 0.5): 4.35 mₑ along c, 40.3 at 14° from the normal to the ac plane and 51 at 14° from a, with a harmonic mean of 10.9. Their density-of-states mass, that of one band with both spins which would hold as many carriers as all their valleys do, is 6.86 mₑ. At the edge's own wavevector, the next band of its spin lies 0.17 eV lower. Among the states within 0.1 eV of the edge, that vertical distance falls to about 0.02 eV. The other spin's edge lies about 0.04 eV lower.", "HSE06 puts the valence top at zone-boundary point k = (0, 0.5, 0), so the holes' masses may differ from these.", "The gap of these bands, 1.87 eV, is well under HSE06's, 3.70, but HSE06 can overstate the gaps of such compounds, so either may be the nearer.", "The remaining notes are on the crystal's structure and ground state.", "Its volume ends 6% smaller than in the measured structure from which it began. The calculation leaves out thermal and zero-point expansion.", "The magnetic order is undecided, since the lowest states are too close to rank with confidence. The spins lie 7.3 Å or more apart and hardly couple, so they would be paramagnetic at all but the lowest temperatures.", "The gap depends on the order: in r²SCAN+rVV10 and on the same k-points, another state, with opposed spins and no net moment, has a gap that is 0.05 eV wider."]}, "run_times": {"this_property": ["r²SCAN+rVV10 single point with band energies, 5 runs (71 atoms, 72 k-points, spin-polarised): from 54 s (bands at 1 k-point) to 2.8 min (bands at 320 k-points) on 16 vCPUs (AMD EPYC), summing to 9.9 min.", "BoltzTraP2, band interpolation and Boltzmann transport (71 atoms, 13 bands, 291 irreducible k-points): 4 s on 4 vCPUs (Intel Xeon).", "Together these used 2.6 vCPU-hours."]}}